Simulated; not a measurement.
{"formula": "Ti2O3", "space_group": "C2/m", "property": "relaxed structure and formation energy", "method": {"name": "r²SCAN+U (U = 1.4 eV on Ti)", "program": "dft", "known_error": "On oxides and halides with a U in our tests, it missed measured formation enthalpies by 0.03 eV per atom and volumes by 1% on average. Its competing phases and elements may have used any of our builds. Put on one zero, their energies agreed within 0.13 meV per atom in nine of ten, but about one magnetic run in fifty ended in another state."}, "notes": ["A learned potential took the relaxation's first steps, and DFT finished it. No distortion of lower symmetry was looked for, except any that an order of spins or orbitals brings, so the crystal may be unstable against one.", "The hull is built from a list of measured and predicted phases of these elements, in the same method. Most of those were relaxed by a learned potential and then loosely by DFT, which in a few left the potential's cell as it was.", "The energies of the metals with a U, and of O₂, F₂ and Cl₂, each have a shift that is fitted to measured formation enthalpies.", "A label such as Ti1 counts that element's sites, in the structure's order.", "The formation energy is relative to Ti's fitted energy and O₂'s fitted energy.", "Its gap is called direct or indirect in the zone of the magnetic cell, which is twice as large as the crystal's primitive cell and folds its bands.", "In our tests on six oxides and oxyhalides of Ti or V with one d electron, the gap in r²SCAN with a U was 0.1 to 0.7 eV too narrow in three, but about 0.8 too wide in the three whose measured gaps are only 0.1 to 0.2 eV.", "r²SCAN+U can choose the wrong magnetic order, or give one to a crystal that really has none.", "A U can give moments to a compound with one d electron that really has none, as it does the metal SrVO₃, and VO₂, whose ions really pair.", "With a U, an order of the d orbitals can distort a crystal far more than it really does."], "caution": "Some of these results are doubtful; see the notes after them.", "values": {"formation_energy_eV_per_atom": -3.089, "energy_above_hull_meV_per_atom": 57, "band_gap_eV": 1.03, "gap_is_direct": true, "least_direct_gap_eV": 1.03, "density_g_per_cm3": 4.86, "volume_Å3_per_atom": 9.83, "magnetic_order": "antiferromagnetic", "kind_of_order_is_decided_in_this_method": true, "net_moment_μB_per_formula_unit": 0.0, "dimensions_of_bonding": 3, "is_polar": false, "nearest_neighbours_Å": {"Ti–O": 1.99}, "neighbours": {"Ti1": "6 O (2 at 2.02 and 4 at 2.06 Å) [TiO₆ octahedron, angles 84 to 96°]", "Ti2": "6 O (2 at 1.99 and 4 at 2.06 Å) [TiO₆ octahedron, angles 81 to 99°]", "Ti3": "8 O (7 at 2.07 to 2.21 and 1 at 2.74 Å)", "O1": "4 Ti (1 at 1.99, 1 at 2.02 and 2 at 2.07 Å)", "O2": "5 Ti (2 at 2.06, 2 at 2.20 and 1 at 2.21 Å)", "O3": "5 Ti (2 at 2.06, 2 at 2.15 and 1 at 2.74 Å)"}, "shortest_distances_of_other_pairs_Å": {"Ti–Ti": 2.91}, "lowest_mixture_of_other_formulas": [{"formula": "Ti3O5", "space_group": "Cmc2_1", "share_of_atoms": 0.64, "formation_energy_eV_per_atom": -3.22, "structure_is_from": "our own calculations"}, {"formula": "Ti4O5", "space_group": "I4/m", "share_of_atoms": 0.36, "formation_energy_eV_per_atom": -2.902, "structure_is_from": "the Materials Project"}], "energy_above_that_mixture_meV_per_atom": 17}, "measured": ["Measured on Ti2O3 (corundum): band gap 0.1 eV (approximate, low-temperature semiconducting phase).", "Measured on Ti2O3 (corundum, R-3c): band gap 0.1 eV (approximate, low-temperature insulating phase).", "Measured on Ti2O3 (corundum, R-3c): band gap 0.1 eV (earlier experiment).", "Measured on Ti2O3 (corundum, R-3c): density 4486 kg/m³ (calculated density).", "Measured on Ti2O3 (hexagonal, R-3c): density 4.6 g/cm³ (theoretical density).", "Measured on Ti2O3 (trigonal, R-3c): density 4.6 g/cm³.", "Measured on Ti2O3 (β, R-3c): formation enthalpy -1520.9 kJ/mol, or -3.1526 eV/atom (298 K).", "Measured on Ti2O3 (trigonal, R-3c): formation enthalpy -3.153 eV/atom (298 K).", "Measured on Ti2O3 (R-3c): formation enthalpy -1521.6 kJ/mol, or -3.1541 eV/atom (298 K).", "Measured on Ti2O3 (R-3c): volume 10.53 Å³/atom (diffraction).", "Measured on Ti2O3 (R-3c): volume 10.44 Å³/atom (diffraction)."], "structure": {"cell": {"a": 9.679, "b": 2.907, "c": 6.994, "beta": 92.84}, "sites": [["Ti", "2a", 0, 0, 0], ["Ti", "2c", 0, 0, 0.5], ["Ti", "4i", 0.2467, 0, 0.2656], ["O", "4i", 0.1018, 0, 0.7546], ["O", "4i", 0.3548, 0, 0.5506], ["O", "4i", 0.3587, 0, 0.9141]], "relaxed_in": "r²SCAN+U (U = 1.4 eV on Ti)", "before_relaxation": {"source": "a calculated one from the Open Quantum Materials Database", "space_group": "Fdd2", "cell": {"a": 9.454, "b": 14.239, "c": 2.914}, "sites": [["Ti", "16b", 0.1241, 0.201, 0], ["O", "8a", 0, 0, 0.2446], ["O", "16b", 0.025, 0.329, 0.0222]]}}, "notes_on_the_results": {"notes": ["The crystal's relaxation began in space group Fdd2 with 10 atoms in the primitive cell, and didn't keep that symmetry.", "Through their 6 O, Ti1 and Ti2 each share edges with 8 Ti, and corners with 6 Ti (Ti–O–Ti 121 to 159°). Through its 8 O, Ti3 shares faces with 2 Ti, edges with 10 Ti, and corners with 4 Ti.", "The crystal lies 57 meV per atom above another structure of this formula, one from OQMD in space group Immm. That structure has a formation energy of −3.146 eV per atom and 11.3 Å³ per atom, and is listed with 5 atoms in its primitive cell. On its own mesh of k-points, that structure's gap is 0.8 eV in r²SCAN+U (a full calculation may find another magnetic order, and a gap that differs by about 1 eV).", "The Ti₃O₅ in the mixture lies 24 meV per atom below a measured form, which is in space group C2/m (COD 2310725).", "Another structure of this formula, one from the Materials Project in space group C2/c, lies 45 meV per atom below the crystal.", "Occupations of the d shells' natural orbitals, out of 1 for each spin, with U = 1.4 eV on Ti: Ti3, majority 0.92, 0.19, 0.18, 0.17, 0.13 and minority 0.18, 0.16, 0.15, 0.13, 0.11; Ti2, majority 0.90, 0.25, 0.21, 0.12, 0.11 and minority 0.23, 0.20, 0.14, 0.12, 0.10; Ti1, majority 0.90, 0.24, 0.21, 0.12, 0.11 and minority 0.22, 0.20, 0.15, 0.11, 0.10.", "The electrons with a U may settle in several states, and this is the lowest that a search found in this cell. The orbitals with a U have less symmetry than the starting structure, and the atoms were free to follow."]}, "run_times": {"relaxation_and_ground_state": ["The learned potential PET-MAD, first guess at the structure, which DFT may not use (10 atoms): 10 s on 4 vCPUs (AMD EPYC).", "r²SCAN+U single point, 23 runs: from 5 s (10 atoms, 135 k-points, light settings) to 74 s (10 atoms, 135 k-points, spin-polarised, light settings) on 4 vCPUs (Intel Xeon), summing to 12 min.", "r²SCAN+U single point, 23 runs (spin-polarised): from 8 s (20 atoms, 80 k-points, light settings) to 95 s (20 atoms, 75 k-points, light settings) on 16 vCPUs, summing to 11 min.", "r²SCAN+U search for the lowest filling of the orbitals, 3 runs (spin-polarised, light settings): from 70 s (20 atoms, 18 k-points) to 4.2 min (10 atoms, 30 k-points) on 4 vCPUs (Intel Xeon), summing to 9.1 min.", "r²SCAN+U relaxation, 8 runs (spin-polarised): from 17 s (10 atoms, 448 k-points, 2 steps) to 3.9 min (10 atoms, 396 k-points, 14 steps) on 16 vCPUs (Intel Xeon), summing to 11 min.", "r²SCAN+U relaxation (20 atoms, 90 k-points, spin-polarised, 2 steps): 4.6 min on 16 vCPUs (Intel Xeon).", "r²SCAN+U single point, 3 runs (20 atoms, spin-polarised): from 40 s to 4.8 min (both of those: 80 k-points, light settings) on 16 vCPUs, summing to 7.7 min.", "r²SCAN+U single point (10 atoms, 96 k-points, spin-polarised): 6.3 min on 4 vCPUs (Intel Xeon).", "r²SCAN+U single point with band energies, 2 runs (20 atoms, 210 k-points, spin-polarised): 22 s (bands at 30 k-points) and 94 s (bands at 176 k-points) on 16 vCPUs.", "Together these used 12 vCPU-hours."]}}